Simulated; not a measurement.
{"formula": "La4FeAl", "space_group": "P-1", "property": "relaxed structure and formation energy", "method": {"name": "r²SCAN", "program": "dft", "known_error": "On magnetic metals in our tests, it missed measured formation enthalpies by 0.08 eV per atom and volumes by 2% on average. Its competing phases and elements may have used any of our builds. Put on one zero, their energies agreed within 0.13 meV per atom in nine of ten, but about one magnetic run in fifty ended in another state."}, "notes": ["A learned potential took the relaxation's first steps, and DFT finished it. No distortion of lower symmetry was looked for, except any that an order of spins or orbitals brings, so the crystal may be unstable against one.", "The hull is built from a list of measured and predicted phases of these elements, in the same method. Most of those were relaxed by a learned potential and then loosely by DFT, which in a few left the potential's cell as it was.", "In our tests the cohesive energies of 22 transition metals missed by 0.4 eV per atom on average, and a compound carries its elements' errors in proportion.", "The states at the Fermi level are averaged over about 0.1 eV.", "A label such as La1 counts that element's sites, in the structure's order.", "The formation energy is relative to double hcp La, ferromagnetic bcc Fe and fcc Al.", "Our list of phases has no other structure of this formula, so none was compared.", "r²SCAN puts the magnetic metals Cr, Fe and Co too low in energy beside many of their compounds, so one that has been made can seem unstable, most of all where that element is among its competing phases. In our tests, the formation energies of CoSb, Co₂P, Zr₂Co, HfCo₂, FeGe, FeSi and Cr₃Si lay about 0.1 to 0.2 eV per atom above measured ones, but those of Pt's alloys with Cr or Fe (CrPt₃, FePt, FePt₃ and Fe₃Pt) lay about as far below.", "r²SCAN can give a metal moments that are too large, or that the real one lacks, and can choose the wrong order."], "caution": "Some of these results are doubtful; see the notes after them.", "values": {"formation_energy_eV_per_atom": -0.053, "energy_above_hull_meV_per_atom": 120, "cohesive_energy_eV_per_atom": 4.05, "band_gap_eV": 0.0, "states_at_fermi_level_per_eV_per_atom": 0.85, "unenhanced_sommerfeld_coefficient_mJ_per_K2_per_mol_of_atoms": 2.0, "density_g_per_cm3": 5.88, "volume_Å3_per_atom": 30.06, "magnetic_order": "antiferromagnetic", "kind_of_order_is_decided_in_this_method": true, "net_moment_μB_per_formula_unit": 0.0, "dimensions_of_bonding": 3, "is_polar": false, "nearest_neighbours_Å": {"Fe–Fe": 2.41, "La–Fe": 2.89, "La–Al": 3.15}, "neighbours": {"La1": "2 Fe at 2.89 and 3.04 Å, 2 Al at 3.32 and 3.47 Å and 6 La at 3.59 to 3.71 Å", "La2": "3 Al (1 at 3.15, 1 at 3.55 and 1 at 3.58 Å), 7 La at 3.35 to 3.85 Å and 2 Fe at 3.39 and 3.54 Å", "La3": "2 Fe at 3.00 and 3.12 Å, 8 La at 3.35 to 4.07 Å and 3 Al (1 at 3.44, 1 at 3.48 and 1 at 3.72 Å)", "La4": "2 Fe at 2.90 and 3.00 Å, 8 La at 3.25 to 4.07 Å and 2 Al at 3.37 and 3.40 Å", "Fe": "1 Fe at 2.41 Å and 8 La at 2.89 to 3.54 Å", "Al": "10 La at 3.15 to 3.72 Å"}, "lowest_mixture_of_other_formulas": [{"formula": "La3Al", "space_group": "P6_3/mmc", "share_of_atoms": 0.667, "formation_energy_eV_per_atom": -0.259, "structure_is_from": "the Materials Project"}, {"formula": "Fe", "share_of_atoms": 0.167}, {"formula": "La", "share_of_atoms": 0.167}], "energy_above_that_mixture_meV_per_atom": 120}, "structure": {"cell": {"a": 6.211, "b": 7.988, "c": 8.388, "alpha": 111.8, "beta": 101.09, "gamma": 102.09}, "sites": [["La", "2i", 0.0253, 0.4255, 0.2383], ["La", "2i", 0.1484, 0.8979, 0.2474], ["La", "2i", 0.3752, 0.3047, 0.623], ["La", "2i", 0.4037, 0.1811, 0.0493], ["Fe", "2i", 0.3061, 0.5006, 0.9993], ["Al", "2i", 0.2527, 0.8598, 0.6128]], "relaxed_in": "r²SCAN", "before_relaxation": {"source": "a calculated one from the Alexandria database", "space_group": "C2/c", "cell": {"a": 9.121, "b": 12.911, "c": 6.185, "beta": 108}, "sites": [["La", "8f", 0.1136, 0.1547, 0.0435], ["La", "8f", 0.2025, 0.4099, 0.3895], ["Fe", "4e", 0, 0.9967, 0.25], ["Al", "4e", 0, 0.6211, 0.25]]}}, "notes_on_the_results": {"notes": ["The crystal's relaxation began in space group C2/c with 12 atoms in the primitive cell, and didn't keep that symmetry.", "Against the structure on which the magnetic orders were first compared, the lowest one's relaxation strains the crystal by up to 4.9% and shifts atoms by up to 0.43 Å."]}, "run_times": {"relaxation_and_ground_state": ["The learned potential PET-OMat, first guess at the structure, which DFT may not use (12 atoms): 9 s on 4 vCPUs (AMD EPYC).", "r²SCAN single point, 2 runs (12 atoms): 19 s (96 k-points, light settings) and 29 s (30 k-points, spin-polarised) on 4 vCPUs (AMD EPYC).", "r²SCAN single point, 18 runs (spin-polarised): from 14 s (12 atoms, 96 k-points, light settings) to 93 s (24 atoms, 144 k-points) on 16 vCPUs (AMD EPYC), summing to 12 min.", "r²SCAN relaxation, 3 runs (spin-polarised): from 71 s (12 atoms, 105 k-points, 4 steps) to 6.3 min (24 atoms, 60 k-points, 13 steps) on 16 vCPUs (AMD EPYC), summing to 8.8 min.", "r²SCAN single point with band energies (24 atoms, 144 k-points, bands at 211 k-points, spin-polarised): 3.8 min on 16 vCPUs (AMD EPYC).", "Together these used 6.5 vCPU-hours."]}}